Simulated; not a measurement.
{"formula": "FeNi3B2", "space_group": "Fmm2", "property": "magnetic ground state among collinear orders", "method": {"name": "r²SCAN", "program": "dft", "known_error": "On metals of V to Ni other than oxides and halides in our tests, it told rightly whether a magnet has a net moment or is an antiferromagnet in 82 of 96, made strong magnets' net moments 14% too large on average, and gave moments to 13 of 22 that have no magnetic order. Its competing phases and elements may have used any of our builds. Put on one zero, their energies agreed within 0.13 meV per atom in nine of ten, but about one magnetic run in fifty ended in another state."}, "notes": ["The moments are spins alone, and a site's is that within a sphere whose radius is about 0.4 of its atom's shortest bond.", "A label such as Ni1 counts that element's sites, in the structure's order.", "Moments that are too large can reverse the polarisation's sign, as they do in iron.", "r²SCAN puts the magnetic metals Cr, Fe and Co too low in energy beside many of their compounds, so one that has been made can seem unstable, most of all where that element is among its competing phases.", "In our tests r²SCAN made most magnetic metals' net moments too large, a few by over half. A weak moment can be several times too large, and even a large one may not be real."], "caution": "Some of these results are doubtful; see the notes after them.", "values": {"magnetic_order": "ferromagnetic", "kind_of_order_is_decided_in_this_method": false, "net_moment_μB_per_formula_unit": 3.04, "magnetisation_T": 0.68, "site_moments_μB": {"Fe": 2.55, "Ni1": 0.38, "Ni2": 0.15, "B": -0.06}, "spin_polarisation_at_fermi_level_percent": -48, "list_of_orders": [{"order": "parallel spins", "energy_meV_per_magnetic_atom": 0}, {"order": "spins opposed in all of the Fe–Fe pairs at 4.07 Å, none at 4.16 Å and all at 5.02 Å", "energy_meV_per_magnetic_atom": 2.2}, {"order": "spins opposed in none of the Fe–Fe pairs at 4.07 Å, 2/3 at 4.16 Å and all at 5.02 Å", "energy_meV_per_magnetic_atom": 5.6}, {"order": "spins opposed in half of the Fe–Fe pairs at 4.07 Å, 2/3 at 4.16 Å and all at 5.02 Å", "energy_meV_per_magnetic_atom": 8.3}]}, "structure": {"cell": {"a": 4.16, "b": 7.195, "c": 7.001}, "sites": [["Fe", "4a", 0, 0, 0], ["Ni", "4a", 0, 0, 0.3314], ["Ni", "8c", 0, 0.1666, 0.6638], ["B", "8b", 0.25, 0.25, 0.4129]], "relaxed_in": "r²SCAN", "starting_structure": "a calculated one from the Open Quantum Materials Database"}, "ground_state": {"method": "r²SCAN", "program": "dft", "energy_above_hull_meV_per_atom": 49}, "notes_on_the_results": {"notes": ["By their coarse meshes of k-points, the list's energies can be several meV off.", "The polarisation is averaged over about 0.1 eV, and is negative since it favours the minority spin.", "The magnetic order is undecided, since the lowest states are too close to rank with confidence. One of them has opposed spins and no net moment, and the values are for another.", "This is the lowest state found from nine collinear starts. The list's distances and energies, per Fe, are from rougher runs with fewer k-points, on the structure relaxed from parallel spins. With the two compared states relaxed and with the full k-points, the best other state (spins opposed in none of the pairs at 4.07 Å, 2/3 at 4.16 Å and all at 5.02 Å) lies 0.2 meV per Fe higher. The list leaves out further states, from +52 up."]}}